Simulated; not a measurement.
{"formula": "Nb2Mn3Rh", "space_group": "P6_3/mmc", "property": "magnetic ground state among collinear orders", "method": {"name": "r²SCAN", "program": "dft", "known_error": "On metals of V to Ni other than oxides and halides in our tests, it told rightly whether a magnet has a net moment or is an antiferromagnet in 82 of 96, made strong magnets' net moments 14% too large on average, and gave moments to 13 of 22 that have no magnetic order. Its competing phases and elements may have used any of our builds. Put on one zero, their energies agreed within 0.13 meV per atom in nine of ten, but about one magnetic run in fifty ended in another state."}, "notes": ["The moments are spins alone, and a site's is that within a sphere whose radius is about 0.4 of its atom's shortest bond.", "Plain r²SCAN's moments in the antiferromagnetic metals that we tested were about right where the measured ones are large, but 1 to 2 μB too high where those are about 2 μB or less. Plain r²SCAN also gives moments, small or large, to many metals that have no magnetic order.", "r²SCAN's large moments on Mn made several metals' volumes over 5% too large in our tests."], "caution": "Some of these results are doubtful; see the notes after them.", "values": {"magnetic_order": "antiferromagnetic", "kind_of_order_is_decided_in_this_method": true, "net_moment_μB_per_formula_unit": 0.0, "site_moments_μB": {"Nb": [0.19, -0.19], "Mn": [3.14, -3.14, 3.06, -3.06, 2.99, -2.99]}, "list_of_orders": [{"order": "the ground state's order (spins opposed in 2/3 of the Mn–Mn pairs at 2.50 Å, 2/3 at 2.59 Å, 1/3 at 4.40 Å, 2/3 at 4.99 Å and none at 5.03 Å)", "energy_meV_per_magnetic_atom": -103}, {"order": "spins opposed in none of the Mn–Mn pairs at 2.50 Å, 2/3 at 2.59 Å, 2/3 at 4.40 Å, 2/3 at 4.99 Å and none at 5.03 Å", "energy_meV_per_magnetic_atom": -80}, {"order": "spins opposed in 2/3 of the Mn–Mn pairs at 2.50 Å, 2/3 at 2.59 Å, 2/3 at 4.40 Å, none at 4.99 Å and none at 5.03 Å", "energy_meV_per_magnetic_atom": -63}, {"order": "spins opposed in 2/3 of the Mn–Mn pairs at 2.50 Å, 2/3 at 2.59 Å, 1/3 at 4.40 Å, 1/3 at 4.99 Å and 1/3 at 5.03 Å", "energy_meV_per_magnetic_atom": -60}, {"order": "parallel spins on Mn with Nb opposed", "energy_meV_per_magnetic_atom": 0}]}, "structure": {"cell": {"a": 5.016, "c": 8.201}, "sites": [["Nb", "4f", "1/3", "2/3", 0.0649], ["Mn", "6h", 0.8287, 0.6574, 0.25], ["Rh", "2a", 0, 0, 0]], "relaxed_in": "r²SCAN", "starting_structure": "a calculated one from the Alexandria database"}, "ground_state": {"method": "r²SCAN", "program": "dft", "energy_above_hull_meV_per_atom": 20}, "notes_on_the_results": {"notes": ["By their coarse meshes of k-points, the list's energies can be several meV off.", "Spins are opposed in 2/3 of the Mn–Mn pairs at 2.44 Å and in 2/3 at 2.58 Å.", "This is the lowest state found from 17 collinear starts. The list's distances and energies, per Mn, are from rougher runs with fewer k-points, on the structure relaxed from parallel spins. With the two compared states relaxed and with the full k-points, this state lies 169 meV per Mn below the state whose large Mn spins are parallel. The list leaves out further states, from −55 up.", "By our own fit to the orders' energies, the couplings compete. So a non-collinear order, which this search leaves out, may be lower.", "In its magnetic order, a distortion strains the crystal by up to 1.3% and shifts atoms by up to 0.09 Å, which is averaged out in the structure that is given."]}}